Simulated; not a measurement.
{"formula": "CsCr2ZrO8", "space_group": "P-3m1", "property": "relaxed structure and formation energy", "method": {"name": "r²SCAN+U (U = 1 eV on Cr)", "program": "dft", "known_error": "On oxides and halides with a U in our tests, it missed measured formation enthalpies by 0.03 eV per atom and volumes by 1% on average. Its competing phases and elements may have used any of our builds. Put on one zero, their energies agreed within 0.13 meV per atom in nine of ten, but about one magnetic run in fifty ended in another state."}, "notes": ["The hull is built from a list of measured and predicted phases of these elements, in the same method. Most of those were relaxed by a learned potential and then loosely by DFT, which in a few left the potential's cell as it was.", "The energies of the metals with a U, and of O₂, F₂ and Cl₂, each have a shift that is fitted to measured formation enthalpies.", "The states at the Fermi level are averaged over about 0.1 eV.", "A label such as O1 counts that element's sites, in the structure's order.", "The formation energy is relative to bcc Cs, Cr's fitted energy, ω-Zr (not its usual form) and O₂'s fitted energy.", "Our list of phases has no other structure of this formula, so none was compared.", "r²SCAN+U can choose the wrong magnetic order, or give one to a crystal that really has none."], "caution": "Some of these results are doubtful; see the notes after them.", "values": {"formation_energy_eV_per_atom": -2.33, "energy_above_hull_meV_per_atom": 62, "band_gap_eV": 0.0, "states_at_fermi_level_per_eV_per_atom": 0.28, "unenhanced_sommerfeld_coefficient_mJ_per_K2_per_mol_of_atoms": 0.66, "density_g_per_cm3": 3.36, "volume_Å3_per_atom": 18.76, "magnetic_order": "ferromagnetic", "kind_of_order_is_decided_in_this_method": false, "net_moment_μB_per_formula_unit": 1.0, "dimensions_of_bonding": 3, "is_polar": false, "nearest_neighbours_Å": {"Cr–O": 1.6, "Zr–O": 2.08, "Cs–O": 3.31}, "neighbours": {"Cs": "12 O (6 at 3.31 and 6 at 3.33 Å)", "Cr": "4 O (1 at 1.60 and 3 at 1.68 Å) [CrO₄ tetrahedron]", "Zr": "6 O at 2.08 Å [ZrO₆ octahedron]", "O1": "1 Cr at 1.60 Å and 3 Cs at 3.33 Å", "O2": "1 Cr at 1.68 Å, 1 Zr at 2.08 Å (Cr–O–Zr 163°) and 1 Cs at 3.31 Å"}, "shortest_distances_of_other_pairs_Å": {"Cr–Zr": 3.72, "Cs–Cr": 3.98}, "lowest_mixture_of_other_formulas": [{"formula": "CsCr3O8", "space_group": "C2/m", "share_of_atoms": 0.5, "formation_energy_eV_per_atom": -1.967, "structure_is_by_analogy": true}, {"formula": "ZrO2", "space_group": "P2_1/c", "share_of_atoms": 0.25, "formation_energy_eV_per_atom": -3.841, "structure_is_from": "the Materials Project"}, {"formula": "Cs2Cr2O7", "space_group": "C2/c", "share_of_atoms": 0.229, "formation_energy_eV_per_atom": -1.953, "structure_is_by_analogy": true}, {"formula": "O2", "share_of_atoms": 0.021}], "energy_above_that_mixture_meV_per_atom": 62}, "structure": {"cell": {"a": 5.641, "c": 8.17}, "sites": [["Cs", "1a", 0, 0, 0], ["Cr", "2d", "1/3", "2/3", 0.2801], ["Zr", "1b", 0, 0, 0.5], ["O", "2d", "1/3", "2/3", 0.0842], ["O", "6i", 0.1712, 0.8288, 0.3492]], "relaxed_in": "r²SCAN+U (U = 1 eV on Cr)", "before_relaxation": {"source": "a calculated one from the Alexandria database", "space_group": "C2/m", "cell": {"a": 9.72, "b": 5.741, "c": 8.562, "beta": 91.62}, "sites": [["Cs", "2a", 0, 0, 0], ["Cr", "4i", 0.3499, 0, 0.7089], ["Zr", "2c", 0, 0, 0.5], ["O", "4i", 0.1977, 0, 0.6059], ["O", "4i", 0.3288, 0, 0.8971], ["O", "8j", 0.0589, 0.2548, 0.3384]]}}, "notes_on_the_results": {"notes": ["DFT reaches this structure both by itself and after a learned potential has taken the relaxation's first steps. No distortion of lower symmetry was looked for, except any that an order of spins or orbitals brings, so the crystal may be unstable against one.", "The crystal's relaxation began in space group C2/m with 12 atoms in the primitive cell, and ended within 0.03 Å of the higher symmetry of space group P-3m1.", "Through its 4 O, Cr shares corners with 3 Zr. Through its 6 O, Zr shares corners with 6 Cr. That count leaves out Cs.", "The CsCr₃O₈ in the mixture lies 6 meV per atom below a measured form, which is in space group Pnma (COD 1542252).", "The magnetic order is undecided, since the lowest states are too close to rank with confidence.", "Occupations of the d shells' natural orbitals, out of 1 for each spin, with U = 1 eV on Cr: Cr, majority 0.58 × 2, 0.44, 0.42, 0.41 and minority 0.41, 0.40 × 2, 0.34 × 2.", "The electrons with a U may settle in several states, and this is the lowest that a search found in this cell.", "Its Fermi level lies about 0.5 eV above a gap of about 2.0 eV, with 1 electron between them for every 12 atoms.", "The crystal comes out as a metal with its U, which suits insulators: a U favours moments, and an order of charges or orbitals that would open a gap can be missed."]}, "run_times": {"relaxation_and_ground_state": ["The learned potential PET-OMat, first guess at the structure, which DFT may not use (12 atoms): 8 s on 4 vCPUs (Intel Xeon).", "r²SCAN+U single point, 13 runs (12 atoms): from 8 s to 57 s (both of those: 48 k-points, spin-polarised) on 4 vCPUs, summing to 6.5 min.", "r²SCAN+U single point, 18 runs (spin-polarised, light settings): from 7 s (12 atoms, 120 k-points) to 98 s (48 atoms, 32 k-points) on 16 vCPUs, summing to 7.2 min.", "r²SCAN+U search for the lowest filling of the orbitals, 3 runs (12 atoms, spin-polarised, light settings): from 17 s (18 k-points) to 6.3 min (16 k-points) on 4 vCPUs (Intel Xeon), summing to 12 min.", "r²SCAN+U relaxation, 15 runs: from 15 s (12 atoms, 180 k-points, spin-polarised, 5 steps) to 9.3 min (48 atoms, 48 k-points, spin-polarised, 11 steps) on 16 vCPUs, summing to 37 min.", "r²SCAN+U single point with band energies, 2 runs (12 atoms, 512 k-points, spin-polarised): 24 s (bands at 23 k-points) and 33 s (bands at 264 k-points) on 16 vCPUs (Intel Xeon).", "Together these used 13 vCPU-hours."]}}